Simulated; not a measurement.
{"capacitor": "A film of polar (Pca2₁) Hf₀.₅Zr₀.₅O₂ (001), 8 cation planes thick, at the polar bulk's lattice, between Mo(110) electrodes, with 1/2 O removed and 1/2 N added for each outermost cation at the top face", "model": "It's a periodic stack at 0 K, which starts as one domain with abrupt, coherent interfaces, though the search may move their outermost anions. One slab of the electrode joins the film's top to the next image's bottom, which shorts the capacitor. The cell's area is 79.2 Å², each plane has 6 of the film's cations, and the electrodes are strained onto it. The alloy is one ordered arrangement, with the same composition in every layer, so its gap can differ from a random alloy's. Unless a change is named, the film starts stoichiometric, with each face ending in half of a plane of O, one for each outermost cation. Polarisation is counted from the cubic fluorite's, with every O kept between its two planes of cations.", "method": "Plane-wave PAW DFT in VASP 6.6.1 at 520 eV, with 2 irreducible k-points, Gaussian smearing of 0.15 eV and no spin. For each face the learned potential PET-MAD proposed structures, from a basin-hopping search of the registry and the outermost atoms' places, at one orientation of the electrode. Where it found several low ones, they were ranked by three DFT steps each, in a film of 6 cation planes whose middle was held as in the bulk. The whole stack's atoms and its third cell vector were then relaxed in r²SCAN+rVV10, with PET-MAD proposing the steps. Every other method is a single point on that structure. A barrier is the distance from the Fermi level to the film's band edge, extrapolated to its outermost cations along the straight line of the electrostatic potential at its middle's atoms, whose slope is the field. In a polar (001) fluorite that line is fitted with a tail from each face, which falls to 31% a plane, so its field is the one that the middle would have without the faces' distortions. r²SCAN+rVV10's edges are those of a crystal that repeats the film's middle, on a Γ-centred mesh and without spin–orbit coupling. Each other method's edges are those, moved by its difference from r²SCAN+rVV10 in the bulk. r²SCAN+rVV10, PBEsol, LDA and RPBE, whose gaps are too small, are each self-consistent in the whole stack, as is TASK, whose gap is wider. The values with HSE06's edges keep r²SCAN+rVV10's potential and Fermi level in the stack. The polarisation is the Berry phase of the crystal that repeats the middle, and the displacement field adds the electrons' response to the film's field, by PBEsol's optical permittivity. A layer's offset is null where it lacks a fifth or more of the bulk's anions. A contact is a pair within 1.2 times the sum of its covalent radii, and isn't a bond where anions lie between two metals.", "known_errors": "These ideal interfaces miss our marks against measured ones, which are rough, oxidised and full of defects. Our 52 barriers with HSE06's edges are a mean of 0.6 eV (28%) off, counting three that we couldn't calculate as wholly wrong, and their changes between electrodes 0.47 eV (94%), with 71% of signs right. In GaN the Fermi level always came out too near the valence band, by up to 1.2 eV. In our own tests, HSE06 in the whole stack differed from its edges alone by a mean of 0.15 eV, and by up to 0.7 (25%). An electrode twice as thick moved two stacks' barriers by up to 0.07 eV (3%), and Quantum ESPRESSO matched VASP's PBEsol barriers to a mean of 0.01 eV (under 1%). The barriers' changes on switching also miss our mark. Eight are a mean of 0.7 eV (130%) from measured ones, which is worse than guessing no change. SrRuO₃'s screening length on BaTiO₃ is 2.1 and 3.4 times two measured ones. An electrode twice as thick moved two stacks' changes by 0.05 eV (14 and 10%). The four built-in voltages that we checked against measurements were a mean of 1.3 V (about 190%) off, and two had the wrong sign. These energies have no measured values to be checked against. Faces of nearly the same energy can have very different barriers, and the search can miss a lower one. Between HfO₂, Hf₀.₅Zr₀.₅O₂ and ZrO₂ on one electrode, beyond the usual shift between those films, 30% of the barriers differed by over 0.25 eV (14% of their mean), and the worst by 2.5 eV, which can reverse the change on switching. So such a difference may come from the face that was found, and not from the film or electrode.", "numerical_checks": {"polarised_upwards": "The relaxation took 7 DFT points, and left a largest force of 0.043 eV/Å. With the faces' tails fitted, r²SCAN+rVV10's voltage across the film, as the top's barrier less the bottom's, is -0.16 V, where a plain line gives -0.28. A single point with spin ended with no moment over 0.05 µB. A finer k-mesh moves PBEsol's barriers by up to 0.019 eV (0.5% of its gap), and the voltage across the film from -0.111 to -0.123 V (by 11%).", "polarised_downwards": "The relaxation took 9 DFT points, and left a largest force of 0.013 eV/Å. With the faces' tails fitted, r²SCAN+rVV10's voltage across the film, as the top's barrier less the bottom's, is -0.08 V, where a plain line gives 0.08. A single point with spin ended with no moment over 0.05 µB. A finer k-mesh moves PBEsol's barriers by up to 0.024 eV (0.6% of its gap), and the voltage across the film from -0.072 to -0.109 V (by 51%)."}, "the_film's_bulk": {"lattice": "stress-free", "atoms_in_its_cell": 12, "that_cell's_r²SCAN+rVV10_edges_A": [5.245, 5.035, 5.057], "angles_deg": [90.0, 90.0, 90.0], "gaps_eV": {"r²SCAN+rVV10": 4.59, "PBEsol": 4.03, "LDA": 3.97, "RPBE": 4.14, "TASK": 5.33, "HSE06": 5.75}, "the_polar_phase's_r²SCAN+rVV10_polarisation_across_the_film_uC_per_cm2": 54.7, "its_PBEsol_optical_permittivity": 5.22}, "the_electrodes": {"crystal": "bcc Mo", "face": "Mo(110)", "r²SCAN+rVV10_bulk_a_b_c_A": [3.14, 3.14, 3.14], "principal_strains_to_fit_the_film_percent": [2.6, 0.7], "atomic_planes": 5, "atoms_in_its_first_plane": {"Mo": 11}}, "on_switching": {"about": "Each polarity has its own lowest interfaces, so these include any change in their bonding or registry, which a real electrode may not follow. The effective screening length is ε₀ times the barrier's change over the displacement field's, and is negative where that bonding outweighs the imperfect screening.", "the_bottom_electrode": {"electron_barrier_with_the_polarisation_pointing_away_less_towards_it_eV": {"r²SCAN+rVV10": 0.04, "PBEsol": 0.03, "LDA": 0.03, "RPBE": 0.03, "TASK": 0.04, "the_methods_agree_in_sign": "too close to tell", "PBEsol_on_a_finer_k-mesh": 0.04}, "r²SCAN+rVV10_effective_screening_length_A": 0.003}, "the_top_electrode": {"electron_barrier_with_the_polarisation_pointing_away_less_towards_it_eV": {"r²SCAN+rVV10": 0.04, "PBEsol": 0.01, "LDA": 0.01, "RPBE": 0.01, "TASK": 0.04, "the_methods_agree_in_sign": "too close to tell", "PBEsol_on_a_finer_k-mesh": -0.02}, "r²SCAN+rVV10_effective_screening_length_A": 0.003}, "built-in_voltage_as_the_top's_electron_barrier_less_the_bottom's_interpolated_to_no_displacement_field_V": {"r²SCAN+rVV10": -0.12, "PBEsol": -0.09, "LDA": -0.09, "RPBE": -0.1, "TASK": -0.12, "the_methods_agree_in_sign": "yes"}, "mean_of_the_two_electron_barriers_upwards_less_downwards_eV": {"r²SCAN+rVV10": 0.0, "PBEsol": 0.01, "LDA": 0.01, "RPBE": 0.01, "TASK": 0.0, "the_methods_agree_in_sign": "too close to tell"}, "energy_polarised_upwards_less_downwards_J_per_m2": {"r²SCAN+rVV10": -0.11, "PBEsol": -0.14, "LDA": -0.17, "RPBE": -0.05, "the_methods_agree_in_sign": "yes", "PBEsol_on_a_finer_k-mesh": -0.15}, "r²SCAN+rVV10_voltage_on_the_top_electrode_that_would_make_both_equally_stable_to_first_order_V": 0.1}, "what_the_change_does": {"about": "These are against the same capacitor with no change. The changed face was searched afresh, so they include any change in its reconstruction or registry, which can outweigh a small change's own effect. The O goes to O₂ and the N comes from N₂ at 0 K, with no zero-point energy or correction of the molecule's binding.", "without_the_change": "It stays polar, with 98% of the bulk's polarisation across its middle.", "polarised_upwards": {"outcome": "It stays polar, with 97% of the bulk's polarisation across its middle.", "shift_of_the_top's_electron_barrier_eV": {"r²SCAN+rVV10": -0.08, "PBEsol": -0.04, "LDA": -0.04, "RPBE": -0.05, "TASK": -0.07, "the_methods_agree_in_sign": "too close to tell"}, "energy_of_the_change_eV_for_each_atom_replaced": {"r²SCAN+rVV10": 2.03, "PBEsol": 1.83, "LDA": 1.91, "RPBE": 2.03, "the_methods_agree_in_sign": "yes", "PBEsol_on_a_finer_k-mesh": 1.81}}, "polarised_downwards": {"outcome": "It stays polar, with 100% of the bulk's polarisation across its middle.", "shift_of_the_top's_electron_barrier_eV": {"the_methods_agree_in_sign": "yes"}, "energy_of_the_change_eV_for_each_atom_replaced": {"r²SCAN+rVV10": 2.22, "PBEsol": 2.07, "LDA": 2.19, "RPBE": 2.11, "the_methods_agree_in_sign": "yes", "PBEsol_on_a_finer_k-mesh": 2.05}}}, "polarised_upwards": {"outcome": "It stays polar, with 97% of the bulk's polarisation across its middle.", "between_the_outermost_cation_planes_A": 17.57, "barriers_at_the_bottom_and_top_eV": {"HSE06's edges on r²SCAN+rVV10's line-up": {"for_electrons": [1.99, 1.84], "for_holes": [3.79, 3.95]}, "r²SCAN+rVV10": {"for_electrons": [1.57, 1.41], "for_holes": [3.05, 3.21]}, "PBEsol": {"for_electrons": [1.33, 1.22], "for_holes": [2.73, 2.84]}, "LDA": {"for_electrons": [1.28, 1.17], "for_holes": [2.73, 2.84]}, "RPBE": {"for_electrons": [1.39, 1.27], "for_holes": [2.78, 2.9]}, "TASK": {"for_electrons": [1.89, 1.73], "for_holes": [3.47, 3.63]}, "PBEsol_on_a_finer_k-mesh": {"for_electrons": [1.35, 1.22], "for_holes": [2.71, 2.83]}}, "upward_field_in_the_film_MV_per_cm": {"r²SCAN+rVV10": -0.9, "PBEsol": -0.6, "LDA": -0.6, "RPBE": -0.7, "TASK": -0.9}, "r²SCAN+rVV10_in_the_middle": {"upward_polarisation_of_its_structure_at_no_field_uC_per_cm2": 52.9, "upward_displacement_field_uC_per_cm2": 52.5, "strain_across_the_film_percent": 0.0}, "r²SCAN+rVV10_cation_planes_from_the_bottom": {"height_A": [0.0, 2.5, 5.04, 7.57, 10.1, 12.62, 15.16, 17.57], "cations'_offset_above_their_layer's_anions_A": [null, 0.27, 0.28, 0.28, 0.29, 0.28, 0.3, null], "that_offset_in_the_bulk_A": [0.29, 0.29, 0.29, 0.29, 0.29, 0.29, 0.29, 0.29], "states_at_the_Fermi_level_per_eV_and_cation": [0.1, 0.0063, 0.00034, 3.1e-05, 5.8e-05, 0.00083, 0.012, 0.16], "cations'_mean_Bader_charge_e": [2.44, 2.67, 2.67, 2.67, 2.67, 2.67, 2.66, 2.27]}, "r²SCAN+rVV10_interfaces": {"bottom": {"outermost_cations_to_the_electrode's_first_plane_A": 2.78, "that_plane's_buckling_A": 0.28, "outermost_non-metals'_heights_beyond_those_cations_A": {"O": [1.12, 1.18, 1.21, 1.34, 1.34, 1.47]}, "contacts_from_the_film_to_the_electrode": [{"pair": "O–Mo", "per_nm2": 18.9, "shortest_and_mean_A": [2.07, 2.19]}, {"pair": "Hf–Mo", "per_nm2": 12.6, "shortest_and_mean_A": [2.94, 3.41]}, {"pair": "Zr–Mo", "per_nm2": 13.9, "shortest_and_mean_A": [2.94, 3.41]}], "Bader_charge_of_the_electrode's_nearer_half_e_per_nm2": 3.02, "outermost_non-metals'_mean_Bader_charges_e": {"O": -1.24}, "search": "PET-MAD relaxed 192 structures, and DFT tried 4. In J/m² over the chosen one they had 0.00, 0.04, 0.14, 0.15 in r²SCAN+rVV10, roughly, and 0.00, 0.05, 0.10, 0.11 on PET-MAD."}, "top": {"outermost_cations_to_the_electrode's_first_plane_A": 2.49, "that_plane's_buckling_A": 0.45, "outermost_non-metals'_heights_beyond_those_cations_A": {"N": [0.98, 1.01, 1.16], "O": [0.23, 0.32, 0.72]}, "contacts_from_the_film_to_the_electrode": [{"pair": "N–Mo", "per_nm2": 11.4, "shortest_and_mean_A": [2.1, 2.17]}, {"pair": "O–Mo", "per_nm2": 5.0, "shortest_and_mean_A": [2.16, 2.19]}, {"pair": "Zr–Mo", "per_nm2": 15.1, "shortest_and_mean_A": [2.72, 3.18]}, {"pair": "Hf–Mo", "per_nm2": 13.9, "shortest_and_mean_A": [2.92, 3.2]}], "Bader_charge_of_the_electrode's_nearer_half_e_per_nm2": 1.55, "outermost_non-metals'_mean_Bader_charges_e": {"N": -1.54, "O": -1.27}, "search": "PET-MAD relaxed 192 structures, and DFT tried 4. In J/m² over the chosen one they had 0.03, 0.00, 0.05, 0.33 in r²SCAN+rVV10, roughly, and -0.04, 0.00, 0.05, 0.42 on PET-MAD."}}, "r²SCAN+rVV10_structure": {"formula": "O93Hf24Zr24N3Mo55", "cell_A": [[5.245, 0.0, 0.0], [0.005, 15.105, 0.0], [-1.001, -3.358, 31.553]], "only_these_atoms_are_printed": "those from 0.7 Å inside the outermost cations' planes to 3.7 Å outside", "atoms_x_y_z_A": "Mo 3.42 13.17 -2.94; Mo 0.68 14.69 -2.92; Mo 2.11 6.33 -2.90; Mo 4.92 5.03 -2.84; Mo 3.89 10.60 -2.83; Mo 2.45 3.52 -2.74; Mo 0.97 11.86 -2.72; Mo 1.55 9.29 -2.71; Mo 3.00 0.81 -2.69; Mo 5.20 2.12 -2.67; Mo 4.39 7.64 -2.66; O 1.34 4.96 -1.47; O 4.14 3.71 -1.34; O 3.39 9.16 -1.34; O 0.73 13.45 -1.21; O 3.32 14.32 -1.18; O 0.64 8.32 -1.12; Hf 5.08 14.98 -0.05; Zr 2.46 7.65 -0.03; Zr 2.44 12.70 -0.03; Hf 5.09 10.00 -0.01; Zr 2.60 2.53 0.02; Hf 5.14 5.00 0.09; O 0.81 1.58 0.63; O 3.43 5.99 0.69; O 3.42 11.03 0.70; Hf 5.11 7.31 17.43; Hf 0.06 2.26 17.50; Hf 0.12 12.86 17.56; Zr 2.65 4.96 17.63; Zr 2.80 15.05 17.66; Zr 2.71 10.24 17.66; O 2.03 12.16 17.81; O 4.63 11.01 17.89; O 1.68 6.68 18.30; N 4.74 0.35 18.55; N 1.93 1.77 18.58; N 4.29 5.82 18.74; Mo 3.69 1.83 19.89; Mo 1.96 12.60 19.94; Mo 1.15 0.30 19.94; Mo 3.07 7.25 19.97; Mo 0.72 5.74 20.00; Mo 4.78 11.24 20.04; Mo 4.19 13.99 20.08; Mo 1.16 3.10 20.08; Mo 3.63 4.41 20.17; Mo 0.08 8.64 20.25; Mo 2.44 9.84 20.34"}}, "polarised_downwards": {"outcome": "It stays polar, with 100% of the bulk's polarisation across its middle.", "between_the_outermost_cation_planes_A": 17.63, "barriers_at_the_bottom_and_top_eV": {"HSE06's edges on r²SCAN+rVV10's line-up": {"for_electrons": [1.96, 1.88], "for_holes": [3.81, 3.89]}, "r²SCAN+rVV10": {"for_electrons": [1.53, 1.45], "for_holes": [3.08, 3.16]}, "PBEsol": {"for_electrons": [1.3, 1.23], "for_holes": [2.74, 2.82]}, "LDA": {"for_electrons": [1.25, 1.17], "for_holes": [2.74, 2.82]}, "RPBE": {"for_electrons": [1.36, 1.28], "for_holes": [2.79, 2.87]}, "TASK": {"for_electrons": [1.85, 1.77], "for_holes": [3.49, 3.57]}, "PBEsol_on_a_finer_k-mesh": {"for_electrons": [1.31, 1.2], "for_holes": [2.73, 2.84]}}, "upward_field_in_the_film_MV_per_cm": {"r²SCAN+rVV10": -0.5, "PBEsol": -0.4, "LDA": -0.4, "RPBE": -0.5, "TASK": -0.5}, "r²SCAN+rVV10_in_the_middle": {"upward_polarisation_of_its_structure_at_no_field_uC_per_cm2": -54.8, "upward_displacement_field_uC_per_cm2": -55.1, "strain_across_the_film_percent": 0.0}, "r²SCAN+rVV10_cation_planes_from_the_bottom": {"height_A": [0.0, 2.49, 5.01, 7.53, 10.06, 12.59, 15.13, 17.63], "cations'_offset_above_their_layer's_anions_A": [null, -0.29, -0.3, -0.29, -0.29, -0.29, -0.28, null], "that_offset_in_the_bulk_A": [-0.29, -0.29, -0.29, -0.29, -0.29, -0.29, -0.29, -0.29], "states_at_the_Fermi_level_per_eV_and_cation": [0.17, 0.0084, 0.00066, 4.6e-05, 3e-05, 0.0004, 0.0059, 0.079], "cations'_mean_Bader_charge_e": [2.26, 2.66, 2.67, 2.67, 2.67, 2.67, 2.67, 2.43]}, "r²SCAN+rVV10_interfaces": {"bottom": {"outermost_cations_to_the_electrode's_first_plane_A": 2.57, "that_plane's_buckling_A": 0.32, "outermost_non-metals'_heights_beyond_those_cations_A": {"O": [0.27, 0.37, 0.47, 0.83, 0.84, 1.09]}, "contacts_from_the_film_to_the_electrode": [{"pair": "O–Mo", "per_nm2": 11.4, "shortest_and_mean_A": [2.11, 2.18]}, {"pair": "Hf–Mo", "per_nm2": 13.9, "shortest_and_mean_A": [2.78, 3.27]}, {"pair": "Zr–Mo", "per_nm2": 13.9, "shortest_and_mean_A": [2.79, 3.18]}], "the_film_is_reconstructed_here": "Its atoms under the outermost cations lie up to 0.8 Å from the bulk's sites.", "Bader_charge_of_the_electrode's_nearer_half_e_per_nm2": 0.37, "outermost_non-metals'_mean_Bader_charges_e": {"O": -1.26}, "search": "PET-MAD relaxed 192 structures, and DFT tried 4. In J/m² over the chosen one they had 0.17, 0.00, 0.04, 0.03 in r²SCAN+rVV10, roughly, and -0.03, 0.00, 0.01, 0.01 on PET-MAD."}, "top": {"outermost_cations_to_the_electrode's_first_plane_A": 2.8, "that_plane's_buckling_A": 0.17, "outermost_non-metals'_heights_beyond_those_cations_A": {"N": [1.44, 1.46, 1.55], "O": [1.31, 1.32, 1.53]}, "contacts_from_the_film_to_the_electrode": [{"pair": "N–Mo", "per_nm2": 11.4, "shortest_and_mean_A": [2.07, 2.15]}, {"pair": "O–Mo", "per_nm2": 11.4, "shortest_and_mean_A": [2.08, 2.22]}, {"pair": "Zr–Mo", "per_nm2": 15.1, "shortest_and_mean_A": [2.88, 3.51]}, {"pair": "Hf–Mo", "per_nm2": 11.4, "shortest_and_mean_A": [2.98, 3.31]}], "Bader_charge_of_the_electrode's_nearer_half_e_per_nm2": 4.15, "outermost_non-metals'_mean_Bader_charges_e": {"N": -1.48, "O": -1.24}, "search": "PET-MAD relaxed 192 structures, and DFT tried 4. In J/m² over the chosen one they had 0.00, 0.00, 0.07, 0.10 in r²SCAN+rVV10, roughly, and 0.00, 0.01, 0.06, 0.08 on PET-MAD."}}, "r²SCAN+rVV10_structure": {"formula": "O93Hf24Zr24N3Mo55", "cell_A": [[5.245, 0.0, 0.0], [0.005, 15.105, 0.0], [-0.12, -0.732, 31.687]], "only_these_atoms_are_printed": "those from 0.7 Å inside the outermost cations' planes to 3.7 Å outside", "atoms_x_y_z_A": "Mo 2.85 0.60 -2.73; Mo 0.00 1.99 -2.71; Mo 1.26 8.80 -2.59; Mo 0.92 11.56 -2.58; Mo 1.58 6.10 -2.58; Mo 2.24 3.32 -2.57; Mo 3.98 7.44 -2.56; Mo 3.85 10.21 -2.56; Mo 0.54 14.29 -2.47; Mo 4.58 4.80 -2.47; Mo 3.25 12.86 -2.41; O 4.11 1.11 -1.09; O 3.80 8.80 -0.84; O 3.58 3.66 -0.83; O 1.16 8.97 -0.47; O 0.68 14.33 -0.37; O 3.24 13.19 -0.27; Zr 2.51 10.35 -0.10; Zr 2.50 5.23 -0.10; Hf 5.21 7.47 -0.07; Hf 5.16 12.51 -0.01; Zr 2.57 15.08 0.05; Hf 5.06 2.55 0.22; O 4.44 8.43 16.96; Hf 0.28 0.05 17.59; Hf 0.09 10.11 17.63; Zr 2.88 12.47 17.64; Hf 0.17 5.09 17.64; Zr 2.62 2.53 17.64; Zr 2.71 7.45 17.66; O 0.97 6.72 18.94; O 3.69 5.44 18.95; N 1.47 1.13 19.07; N 4.29 11.28 19.09; O 4.24 14.87 19.16; N 1.04 3.90 19.18; Mo 2.45 14.80 20.33; Mo 3.56 9.42 20.39; Mo 4.53 3.85 20.39; Mo 1.87 5.35 20.40; Mo 0.12 13.50 20.43; Mo 0.64 10.86 20.46; Mo 1.31 8.19 20.46; Mo 4.20 6.80 20.46; Mo 4.98 1.21 20.46; Mo 2.04 2.60 20.47; Mo 2.96 12.08 20.50"}}, "run_times": ["r²SCAN+rVV10 relaxation of the film's bulk crystal in VASP (12 atoms): 974 s on 32 vCPUs (AMD EPYC).", "r²SCAN+rVV10, PBEsol, LDA, RPBE, TASK band edges of the film's bulk crystal in VASP (12 atoms): 110 s on 32 vCPUs (AMD EPYC).", "HSE06 band edges of the film's bulk crystal in VASP (12 atoms): 2,856 s on 32 vCPUs (AMD EPYC).", "r²SCAN+rVV10 Berry phases and PBEsol optical permittivity of the film's bulk crystal in VASP (12 atoms): 1,084 s on 32 vCPUs (AMD EPYC).", "r²SCAN+rVV10 relaxation of an electrode's bulk crystal in VASP (2 atoms): 164 s on 16 vCPUs (AMD EPYC).", "r²SCAN+rVV10 relaxation and single points of a molecule in VASP, 2 runs (2 atoms): 178 to 313 s each on 16 vCPUs (AMD EPYC).", "search for an interface's structure with the learned potential PET-MAD, 4 runs (127 atoms): 588 to 1,125 s each on 32 vCPUs (AMD EPYC, Intel Xeon).", "first relaxation of a capacitor with the learned potential PET-MAD, 18 runs (163 to 199 atoms): 16 to 43 s each on 8 vCPUs (AMD EPYC, Intel Xeon).", "r²SCAN+rVV10 relaxation of a capacitor in VASP, with steps from PET-MAD, 18 runs (163 to 199 atoms): 1,521 to 5,478 s each on 32 vCPUs (AMD EPYC, Intel Xeon).", "r²SCAN+rVV10 single point of a capacitor in VASP, with Bader charges by critic2, 3 runs (199 atoms): 1,539 to 2,508 s each on 32 vCPUs (AMD EPYC, Intel Xeon).", "PBEsol, LDA, RPBE single points of a capacitor in VASP, 3 runs (199 atoms): 1,531 to 2,089 s each on 32 vCPUs (AMD EPYC).", "PBEsol single point of a capacitor in VASP, 3 runs (199 atoms): 1,117 to 1,646 s each on 32 vCPUs (AMD EPYC, Intel Xeon).", "r²SCAN+rVV10 single point of a capacitor with spin in VASP, 3 runs (199 atoms): 4,023 to 4,545 s each on 32 vCPUs (AMD EPYC, Intel Xeon).", "TASK single point of a capacitor in VASP, 3 runs (199 atoms): 1,654 to 3,344 s each on 32 vCPUs (AMD EPYC, Intel Xeon).", "r²SCAN+rVV10 band edges and Berry phase of a crystal that repeats the film's middle in VASP, 3 runs (12 atoms): 83 to 104 s each on 32 vCPUs (AMD EPYC)."]}